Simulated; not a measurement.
{"formula": "Hf6ZnBi2", "space_group": "P-62m", "property": "Bader charges", "method": {"name": "r²SCAN, with Bader's analysis of the density", "program": "our DFT code", "known_error": "In our tests on over 100 crystals, our DFT code's and VASP's mean charges of an element differed by 0.01 e in the median, and by about 0.3 e at most, in perchlorates, where our DFT code's match a calculation with all the electrons."}, "notes": ["A Bader charge is not an oxidation state: in a salt it's usually smaller, and in an alloy it also counts how the atoms share the space.", "Our own script averages the atoms' charges, and gives any maximum of the density on a bond between two like atoms of a non-metal or metalloid to those atoms.", "Electrons between the atoms, as in an electride, count as an atom's unless the density has a maximum there.", "The values leave out spin–orbit coupling."], "structure": {"cell": {"a": 7.668, "c": 3.861}, "sites": [["Hf", "3f", 0.3924, 0, 0], ["Hf", "3g", 0.763, 0, 0.5], ["Zn", "1a", 0, 0, 0], ["Bi", "2d", "1/3", "2/3", 0.5]], "relaxed_in": "r²SCAN", "starting_structure": "a calculated one from the Open Quantum Materials Database"}, "values": {"mean_charges_e": {"Hf": 0.85, "Zn": -1.74, "Bi": -1.69}, "mean_basin_volumes_Å3": {"Hf": 19.0, "Zn": 20.0, "Bi": 31.4}}, "ground_state": {"method": "r²SCAN", "program": "our DFT code", "energy_above_hull_meV_per_atom": 0, "magnetic_order": "none"}, "run_times": {"this_property": ["Our DFT code, r²SCAN single point with Bader charges (9 atoms, 637 k-points): 67 s on 4 vCPUs (AMD EPYC)."]}}